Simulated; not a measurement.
{"formula": "MgSnSb2", "space_group": "I-42d", "property": "point defect", "of": {"defect": "Mg on Sn's site"}, "method": {"name": "r²SCAN+rVV10 supercell at one k-point, searched from several starting structures in PBEsol, corrected for its size, and set against HSE06's band edges", "program": "VASP 6.6.1, with our DFT code for the band edges and the permittivity, and pydefect 0.10.1 for the correction", "known_error": "This sort of defect wasn't checked systematically, but donors' levels deeper than 0.1 eV were 0.4 eV from measured ones on average, and anion vacancies' 0.6 eV; formation energies were 0.5 eV off for Schottky and Frenkel pairs, nearly all in halides, and a like calculation of neutral oxygen vacancies was 0.8 eV off."}, "notes": ["Charges from 0 to −2 were calculated, in a supercell of 48 atoms whose images lie 12.2 Å apart. There, at one mean-value k-point, away from Γ, VASP relaxed eight defect structures with PBEsol, and then, with r²SCAN+rVV10, the best at each charge that the defect held. A relaxation stops, often at its first step in the second functional, once it is predicted to gain under 4 meV more in the first or 8 meV in the second, and that gain is counted. One that runs out of steps may have up to 50 meV left. The size correction (after Kumagai and Oba) uses a static permittivity of 13.3 to 14.1 by axis.", "Only the nearest neighbours are listed, so longer bonds may be left out.", "The remaining notes are on the crystal's structure and ground state.", "Without spin–orbit coupling, a narrow gap in r²SCAN+rVV10 of a compound of Sb, Te, Hg or Tl can be too wide as well as too narrow.", "With spin–orbit coupling a gap in r²SCAN+rVV10 is usually too narrow, so it needn't be nearer the real one than the gap without."], "caution": "Some of these results are doubtful; see the notes after them.", "structure": {"cell": {"a": 6.538, "c": 12.842}, "sites": [["Mg", "4a", 0, 0, 0], ["Sn", "4b", 0, 0, 0.5], ["Sb", "8d", 0.249, 0.25, 0.125]], "relaxed_in": "r²SCAN+rVV10", "starting_structure": "a calculated one, made by putting other elements into a structure from the Materials Project or the Crystallography Open Database and relaxing it with the learned potential PET-OMat"}, "values": {"host_band_gap_eV": 1.02, "stable_charges": [0, -1, -2], "further_charges_may_be_stable": true, "transition_levels": [{"charges": "0/-1", "above_valence_band_eV": null, "below_conduction_band_eV": null}, {"charges": "-1/-2", "above_valence_band_eV": 0.28, "below_conduction_band_eV": 0.74}], "formation_energy_with_fermi_level_at_valence_band_top_eV": {"0": null, "-1": 1.75, "-2": 2.04}, "formation_energy_with_fermi_level_in_mid_gap_eV": 1.01, "growth_for_these_energies": {"favours_the_defect": "most", "chemical_potentials_from_elements_at_0_K_eV": {"Mg": -0.82, "Sn": -0.03}, "in_equilibrium_with": ["the phases into which the crystal would decompose, in its place", "elemental Sb", "solid Mg₃Sb₂ from the Materials Project", "solid SnSb (structure by analogy)"]}, "unpaired_electrons": {"-1": 1, "-2": 0}}, "ground_state": {"method": "r²SCAN+rVV10", "program": "our DFT code", "energy_above_hull_meV_per_atom": 22, "magnetic_order": "none"}, "notes_on_the_results": {"notes": ["Aligned by the mean electrostatic potential, HSE06's valence-band top lies 0.16 eV below r²SCAN+rVV10's, and its conduction-band bottom 0.08 eV above r²SCAN+rVV10's, whose gap is 0.78 eV with the supercell's settings. These values leave out spin–orbit coupling, which narrows the ground state's gap by 0.18 eV. Unless it is said below, a deep level stays put while those edges move, so its depth changes by that edge's shift.", "The level (0/−1) isn't given: a further hole may well be held like the one before it, but this method can't show how deeply. It isn't known whether the defect can turn positive. At a charge of −1 the hole has a wide orbital made of the band's own states, so that hole's energy is counted from the valence-band top, and moves with it from r²SCAN to HSE06.", "At a charge of −2, it has 4 Sb at 2.77 Å, where Sn had 4 Sb at 2.82 Å. At a charge of −1, with one unpaired electron, it has 4 Sb at 2.76 to 2.81 Å, where Sn had 4 Sb at 2.82 Å.", "These energies put the crystal 22 meV per atom above its competing phases of other formulas, which is within the functional's error, so it is taken as level with them, which narrows the chemical potentials' range or fixes them.", "The following capture's numbers are only for information, and aren't settled, since a carrier has a wide orbital, which so small a cell confines. At a charge of −1 the defect can capture an electron from the conduction-band bottom, which frees 0.74 eV. The atoms then move, by 1.7 amu^½ Å in mass-weighted distance, and give 0.06 eV to phonons, so the emission peaks at 0.68 eV. Of that relaxation, 0.02 eV is the correction for the cell's size, mostly for the ions' polarisation beyond it. The motion and its forces are only those within the cell. They relax too little within the cell for the phonons' energy to be told from noise, but by a classical estimate the band is 0.13 eV wide at half its height at 300 K. As it came, that energy is 24 meV, for a Huang–Rhys factor of 2.5, which is only for information. The two states' parabolas cross 1.9 eV up, which is the classical barrier to capture without light. Any error in HSE06's gap passes into these energies.", "These numbers aren't settled, and are only for information. With the Fermi level at the valence-band top, the formation energy came out at 1.73 eV or less at a charge of 0. A bound isn't a run's energy, but that of the next charge with a weakly bound carrier added.", "With the Fermi level less than 0.01 eV below the conduction-band bottom its energy is below zero, so it would form until it had pushed the Fermi level back."]}, "run_times": {"this_property": ["Our DFT code, r²SCAN single point, 2 runs (8 atoms): 6 s (32 k-points) and 10 s (147 k-points) on 4 vCPUs.", "Our DFT code, r²SCAN single point with band energies, 3 runs (8 atoms, 75 k-points): from 5 s (bands at 4 k-points) to 23 s (bands at 61 k-points) on 4 vCPUs, summing to 37 s.", "Our DFT code, HSE06 single point with band energies (8 atoms, 75 k-points, bands at 2 k-points): 45 s on 16 vCPUs (AMD EPYC).", "Our DFT code, r²SCAN DFPT Γ-point phonons, permittivity and Born charges with their ground state (8 atoms, 75 k-points, further k-points of its own for the field's response): 1.9 min on 4 vCPUs (AMD EPYC 9R45).", "pydefect, finite-size charge corrections, 9 runs: 2 to 3 s each on 4 vCPUs (AMD EPYC), summing to 22 s.", "Its runs, timed or not, include those on the perfect crystal, and any on an element, but not those behind its hull of competing phases."]}}